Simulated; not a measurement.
{"material": "amorphous Al₂Si₂O₇ on Si", "family": "amorphous insulators on silicon, germanium and other cubic channels", "design": {"channel": "Si", "host": "Si", "guest": "Al", "share": 0.5, "nitrogen": 0}, "what": "one cell of amorphous Al₂Si₂O₇", "formula": "Al22O77Si22", "method": "Quenched from the melt with the learned potential PET-MAD, which also gave the vibrations, and relaxed with its cell in r²SCAN (our DFT code). The gap with vibrations is from one snapshot, so its difference from the gap at rest is noisy. A gap is at Γ. It passes over one filled level for every 20 anions, and up to as many empty ones that are spread over fewer than ten atoms. The optical permittivity is from r²SCAN in VASP.", "check_against_measurements": {"summary": "This method failed its check, against internal photoemission from one group on 12 channels and photoemission from seven groups on silicon. Between channels, a change in the insulator's conduction edge over the channel's valence edge was 0.68 eV off (root mean square), where 0.5 was allowed and predicting no change gives 0.70. A change of insulator was 0.69 eV off for electrons, against 0.64, and 0.87 for holes, against 0.92. Without silica, both were about twice as far off as predicting no change. Against internal photoemission, the conduction edges of insulators other than silica lay 0.5 eV too low on silicon, on average, and 0.5 eV too high on germanium. Barriers for holes were 0.7 eV too high on average, and Al₂O₃'s and HfO₂'s on silicon 0.9 to 2.3 eV too high. Nine of the alloy channels weren't compared, SiGe among them. The channel's gap, which the barrier for electrons subtracts, is unchecked, as are the density, the permittivity and the bonds.", "properties": {}}, "caveats": ["By our own rule, a cell is partly crystallised if its cations' strongest Bragg peak is over half a perfect crystal's. Glassy ones have 0.15 to 0.4 of it, and some lie between.", "The hybrid's gaps of these glasses can miss those of real films by about 2 eV either way. Silica's is 9.9 eV against a measured 8.9 (Afanas'ev and Stesmans, 2000)."], "quench_ps": 13.8, "partly_crystallised": false, "density_g_cm3": 2.332, "optical_permittivity_zz": 2.25, "gap_ev": {"r2scan": 4.85, "hse06": 5.946, "dielectric_dependent_pbe0": 8.693, "dielectric_dependent_pbe0_with_vibrations": 8.47}, "cations": {"Al": {"anions_around": 4.136, "median_bond_angstrom": 1.778}, "Si": {"anions_around": 4.0, "median_bond_angstrom": 1.62}}, "largest_force_left_ev_angstrom": 0.039, "structure_from_learned_potential": {"lattice_angstrom": [[12.007, 0.0, 0.0], [0.0, 12.007, 0.0], [0.0, 0.0, 12.007]], "sites_fractional": [["O", 0.3519, 0.7376, 0.2564], ["Al", 0.6204, 0.1988, 0.1169], ["O", 0.4054, 0.002, 0.9316], ["O", 0.7373, 0.7104, 0.1248], ["Al", 0.6324, 0.7918, 0.1732], ["O", 0.1234, 0.3464, 0.4584], ["Al", 0.0072, 0.9549, 0.9439], ["O", 0.4087, 0.5451, 0.3844], ["O", 0.2623, 0.8307, 0.6136], ["Al", 0.565, 0.5103, 0.7382], ["O", 0.6922, 0.861, 0.4819], ["O", 0.8044, 0.5637, 0.4663], ["O", 0.8241, 0.411, 0.3096], ["O", 0.2006, 0.6305, 0.3799], ["O", 0.5411, 0.3013, 0.0332], ["O", 0.1608, 0.0304, 0.6274], ["O", 0.3586, 0.604, 0.0829], ["O", 0.9169, 0.223, 0.0822], ["Si", 0.8633, 0.2586, 0.5544], ["Si", 0.1495, 0.8989, 0.6007], ["O", 0.2765, 0.2041, 0.5465], ["O", 0.8159, 0.6355, 0.9394], ["O", 0.2792, 0.4311, 0.5585], ["O", 0.5555, 0.2781, 0.6417], ["O", 0.7447, 0.69, 0.6263], ["Al", 0.0513, 0.4389, 0.5463], ["Si", 0.8515, 0.1227, 0.0187], ["O", 0.162, 0.2296, 0.725], ["Al", 0.7705, 0.8742, 0.3599], ["Al", 0.2102, 0.2842, 0.0047], ["O", 0.0095, 0.3719, 0.2001], ["Si", 0.5746, 0.2734, 0.7723], ["O", 0.7425, 0.2874, 0.4935], ["Al", 0.9496, 0.8845, 0.4705], ["Si", 0.019, 0.2395, 0.1673], ["O", 0.8871, 0.7715, 0.3972], ["O", 0.5346, 0.1169, 0.1925], ["Si", 0.3371, 0.4782, 0.1301], ["O", 0.5656, 0.7323, 0.2888], ["Si", 0.1676, 0.3539, 0.7761], ["O", 0.3327, 0.0944, 0.7373], ["O", 0.8622, 0.5246, 0.1196], ["O", 0.9362, 0.9609, 0.8154], ["Si", 0.3229, 0.498, 0.665], ["O", 0.2641, 0.6181, 0.6767], ["Si", 0.9388, 0.8638, 0.7299], ["O", 0.8871, 0.7527, 0.791], ["Al", 0.1921, 0.8449, 0.9364], ["O", 0.0214, 0.5771, 0.5181], ["Al", 0.5536, 0.9845, 0.2286], ["Si", 0.3071, 0.7442, 0.7094], ["O", 0.3989, 0.7486, 0.4468], ["O", 0.4958, 0.1878, 0.8422], ["O", 0.0613, 0.8379, 0.6853], ["O", 0.4535, 0.5146, 0.6538], ["Si", 0.727, 0.825, 0.6038], ["Al", 0.5554, 0.7689, 0.7834], ["O", 0.6588, 0.3182, 0.1994], ["O", 0.3278, 0.3891, 0.0259], ["O", 0.7774, 0.1712, 0.312], ["O", 0.5268, 0.8831, 0.1191], ["O", 0.0888, 0.8914, 0.481], ["O", 0.3408, 0.3219, 0.3787], ["Al", 0.5851, 0.4133, 0.1197], ["Si", 0.8321, 0.2444, 0.8012], ["O", 0.2294, 0.4747, 0.2067], ["O", 0.3218, 0.2112, 0.9322], ["O", 0.4556, 0.4399, 0.1947], ["Si", 0.8936, 0.1222, 0.3535], ["O", 0.1491, 0.9815, 0.9381], ["O", 0.9204, 0.377, 0.5678], ["Al", 0.4461, 0.8788, 0.9959], ["Si", 0.7622, 0.5955, 0.0617], ["Al", 0.7753, 0.6535, 0.7933], ["O", 0.2568, 0.779, 0.8282], ["O", 0.8439, 0.1999, 0.6736], ["O", 0.6984, 0.266, 0.8147], ["O", 0.0434, 0.801, 0.9586], ["O", 0.1646, 0.6847, 0.1574], ["O", 0.6563, 0.8535, 0.7121], ["O", 0.9968, 0.1524, 0.2713], ["Al", 0.9635, 0.4731, 0.7823], ["Si", 0.3301, 0.6493, 0.3848], ["O", 0.5243, 0.3928, 0.8286], ["Al", 0.4469, 0.4121, 0.3471], ["Si", 0.7756, 0.5583, 0.5932], ["O", 0.0829, 0.4308, 0.6995], ["O", 0.9157, 0.0071, 0.0418], ["O", 0.8637, 0.8767, 0.6097], ["Si", 0.2919, 0.7127, 0.1319], ["O", 0.02, 0.5697, 0.8693], ["O", 0.6651, 0.4774, 0.6205], ["O", 0.6287, 0.6292, 0.7953], ["O", 0.6513, 0.5207, 0.0536], ["O", 0.8786, 0.9823, 0.3806], ["O", 0.9894, 0.5642, 0.2899], ["O", 0.4398, 0.746, 0.7054], ["O", 0.2914, 0.4128, 0.7701], ["Al", 0.9299, 0.624, 0.4198], ["Al", 0.1384, 0.5793, 0.2579], ["Al", 0.9633, 0.6897, 0.9114], ["Si", 0.3814, 0.1086, 0.8603], ["O", 0.8455, 0.5439, 0.7124], ["O", 0.3069, 0.8172, 0.0445], ["O", 0.9257, 0.168, 0.4768], ["O", 0.1312, 0.3469, 0.9032], ["O", 0.6904, 0.911, 0.2465], ["O", 0.8657, 0.1498, 0.8868], ["O", 0.1409, 0.226, 0.1133], ["Al", 0.7217, 0.3091, 0.334], ["Al", 0.6212, 0.3553, 0.5395], ["O", 0.7221, 0.1262, 0.0493], ["O", 0.5307, 0.7988, 0.918], ["Al", 0.4341, 0.3183, 0.9374], ["Si", 0.4602, 0.7992, 0.3364], ["Si", 0.9134, 0.461, 0.2275], ["Si", 0.2333, 0.139, 0.6556], ["O", 0.4679, 0.9303, 0.3331], ["Si", 0.2538, 0.3218, 0.4792], ["O", 0.5794, 0.3717, 0.4005], ["O", 0.8955, 0.3569, 0.826]]}, "structure_after_r2scan": {"lattice_angstrom": [[11.923, 0.035, 0.133], [0.035, 11.99, 0.444], [0.133, 0.444, 12.191]], "sites_fractional": [["O", 0.3484, 0.732, 0.25], ["Al", 0.6269, 0.1977, 0.1258], ["O", 0.4078, 0.0035, 0.9415], ["O", 0.7329, 0.7123, 0.1195], ["Al", 0.6351, 0.7901, 0.1812], ["O", 0.1229, 0.3562, 0.4706], ["Al", 0.0033, 0.9482, 0.9363], ["O", 0.4123, 0.5405, 0.3636], ["O", 0.2692, 0.8396, 0.6154], ["Al", 0.5656, 0.5149, 0.7325], ["O", 0.6952, 0.866, 0.483], ["O", 0.8027, 0.5702, 0.4643], ["O", 0.8146, 0.4144, 0.3125], ["O", 0.1945, 0.6094, 0.369], ["O", 0.5496, 0.3008, 0.0338], ["O", 0.1696, 0.0396, 0.6264], ["O", 0.3605, 0.602, 0.0835], ["O", 0.9288, 0.2165, 0.0757], ["Si", 0.8633, 0.262, 0.5562], ["Si", 0.1562, 0.9102, 0.6009], ["O", 0.284, 0.2241, 0.5667], ["O", 0.8106, 0.6391, 0.9354], ["O", 0.2846, 0.4511, 0.5468], ["O", 0.5491, 0.284, 0.6437], ["O", 0.7526, 0.689, 0.6237], ["Al", 0.0466, 0.4468, 0.5501], ["Si", 0.859, 0.1171, 0.0238], ["O", 0.1509, 0.2262, 0.7348], ["Al", 0.7745, 0.8832, 0.3616], ["Al", 0.213, 0.2911, 0.0057], ["O", 0.9989, 0.3735, 0.1951], ["Si", 0.5736, 0.2767, 0.7708], ["O", 0.7402, 0.2884, 0.5004], ["Al", 0.9571, 0.8858, 0.4691], ["Si", 0.019, 0.2432, 0.1662], ["O", 0.8939, 0.7797, 0.3948], ["O", 0.532, 0.1147, 0.1952], ["Si", 0.3358, 0.4725, 0.1258], ["O", 0.5628, 0.726, 0.2948], ["Si", 0.1648, 0.3511, 0.7745], ["O", 0.33, 0.1004, 0.7516], ["O", 0.8588, 0.5312, 0.1191], ["O", 0.9262, 0.955, 0.813], ["Si", 0.3243, 0.5026, 0.6575], ["O", 0.2655, 0.6212, 0.6778], ["Si", 0.9398, 0.8655, 0.727], ["O", 0.8935, 0.7462, 0.7823], ["Al", 0.1915, 0.8387, 0.9303], ["O", 0.0172, 0.5863, 0.5171], ["Al", 0.5487, 0.9786, 0.2264], ["Si", 0.3091, 0.7445, 0.7102], ["O", 0.3815, 0.7311, 0.4407], ["O", 0.4964, 0.1908, 0.8491], ["O", 0.0668, 0.8486, 0.6884], ["O", 0.4562, 0.5195, 0.6477], ["Si", 0.7327, 0.8251, 0.6027], ["Al", 0.5569, 0.7666, 0.7869], ["O", 0.6563, 0.3158, 0.2038], ["O", 0.3322, 0.3921, 0.0208], ["O", 0.7723, 0.174, 0.3244], ["O", 0.5296, 0.881, 0.1197], ["O", 0.0951, 0.9057, 0.4843], ["O", 0.3359, 0.3243, 0.3819], ["Al", 0.5841, 0.41, 0.1175], ["Si", 0.8337, 0.2397, 0.8008], ["O", 0.2231, 0.4638, 0.1974], ["O", 0.3232, 0.213, 0.941], ["O", 0.4521, 0.4278, 0.19], ["Si", 0.8923, 0.1294, 0.3618], ["O", 0.1463, 0.975, 0.9235], ["O", 0.9142, 0.3838, 0.5653], ["Al", 0.451, 0.8754, 0.9983], ["Si", 0.7568, 0.6006, 0.0591], ["Al", 0.777, 0.6514, 0.7873], ["O", 0.2553, 0.7711, 0.8274], ["O", 0.8542, 0.1987, 0.6776], ["O", 0.6992, 0.2656, 0.8061], ["O", 0.0407, 0.7928, 0.953], ["O", 0.1628, 0.6796, 0.1523], ["O", 0.6642, 0.8473, 0.7124], ["O", 0.9943, 0.1579, 0.2749], ["Al", 0.9636, 0.47, 0.7892], ["Si", 0.3231, 0.6352, 0.3738], ["O", 0.5254, 0.3942, 0.8261], ["Al", 0.4476, 0.4062, 0.3415], ["Si", 0.783, 0.5571, 0.5929], ["O", 0.0791, 0.433, 0.6992], ["O", 0.9223, 0.9984, 0.0419], ["O", 0.8691, 0.8778, 0.6058], ["Si", 0.2916, 0.7086, 0.1287], ["O", 0.0155, 0.5616, 0.8742], ["O", 0.6688, 0.4782, 0.6211], ["O", 0.629, 0.626, 0.7935], ["O", 0.6472, 0.5246, 0.054], ["O", 0.8806, 0.9889, 0.3857], ["O", 0.984, 0.5608, 0.2885], ["O", 0.4432, 0.7451, 0.7095], ["O", 0.2905, 0.4047, 0.7556], ["Al", 0.9295, 0.6289, 0.4134], ["Al", 0.134, 0.5668, 0.2502], ["Al", 0.9622, 0.684, 0.9076], ["Si", 0.38, 0.1127, 0.8701], ["O", 0.8475, 0.5398, 0.7141], ["O", 0.3077, 0.8144, 0.038], ["O", 0.9259, 0.1753, 0.4788], ["O", 0.1324, 0.3488, 0.9017], ["O", 0.6898, 0.9075, 0.2494], ["O", 0.8608, 0.1421, 0.8911], ["O", 0.1456, 0.2347, 0.1201], ["Al", 0.7143, 0.3095, 0.3396], ["Al", 0.621, 0.3623, 0.5407], ["O", 0.7321, 0.1236, 0.0681], ["O", 0.5314, 0.7987, 0.917], ["Al", 0.4413, 0.3155, 0.9411], ["Si", 0.4521, 0.7888, 0.335], ["Si", 0.9062, 0.4637, 0.2284], ["Si", 0.2328, 0.1458, 0.6674], ["O", 0.4586, 0.92, 0.329], ["Si", 0.255, 0.3353, 0.4863], ["O", 0.5785, 0.3703, 0.402], ["O", 0.8979, 0.3484, 0.8282]]}, "run_times": ["r²SCAN and HSE06 on the channel's crystal in our DFT code (8 atoms): 26 s on 16 vCPUs (Intel Xeon).", "melt, quench and vibrations of the glass with PET-MAD, 6 runs (121 atoms): 1,973 to 2,787 s each on 4 vCPUs (AMD EPYC).", "r²SCAN relaxation of the glass in our DFT code, 6 runs (121 atoms): 88 to 274 s each on 16 vCPUs (AMD EPYC).", "levels of the glass in our DFT code, once with HSE06 and twice with dielectric-dependent PBE0, 6 runs (121 atoms): 221 to 248 s each on 16 vCPUs (AMD EPYC).", "melt and quench of the insulator on the channel with PET-MAD, 10 runs (236 atoms): 491 to 3,204 s each on 16 vCPUs (AMD EPYC, Intel Xeon).", "r²SCAN relaxation of the stack in our DFT code, 10 runs (236 atoms): 77 to 493 s each on 16 vCPUs (AMD EPYC, Intel Xeon)."]}